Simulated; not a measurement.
{"formula": "Mn2(CO3)3", "space_group": "P1", "property": "refractive index and optical absorption", "method": {"name": "r²SCAN+U by independent particles, moved to HSE06's gap, without excitons, local fields, phonons or spin–orbit coupling", "program": "dft", "known_error": "We have no test on magnets, and in our tests on 54 other crystals with direct gaps over 1.2 eV, it missed the refractive index measured below the gap by 3% on average."}, "notes": ["The onsets share the error of HSE06's gap. In our tests on 44 magnetic insulators of 3d metals, HSE06 missed the measured gap, mostly an edge of absorption, by 0.7 eV on average, and was usually too wide.", "The remaining notes are on the crystal's structure and ground state.", "In our tests on oxides, the gap in r²SCAN with a U missed measured ones by 0.5 eV on average, and was about as often too wide as too narrow.", "r²SCAN+U can choose the wrong magnetic order, or give one to a crystal that really has none."], "caution": "Some of these results are doubtful; see the notes after them.", "structure": {"cell": {"a": 7.558, "b": 7.527, "c": 7.578, "alpha": 105.7, "beta": 107.65, "gamma": 106.72}, "sites": [["Mn", "1a", 0, 0, 0], ["Mn", "1a", 0.0531, 0.5209, 0.3805], ["Mn", "1a", 0.3933, 0.0662, 0.5427], ["Mn", "1a", 0.5145, 0.3849, 0.0631], ["C", "1a", 0.1368, 0.9335, 0.7486], ["C", "1a", 0.3191, 0.4298, 0.6804], ["C", "1a", 0.4176, 0.6775, 0.3222], ["C", "1a", 0.6785, 0.3168, 0.4277], ["C", "1a", 0.7568, 0.1692, 0.9542], ["C", "1a", 0.9371, 0.7698, 0.1555], ["O", "1a", 0.0013, 0.7947, 0.7526], ["O", "1a", 0.1225, 0.8925, 0.2062], ["O", "1a", 0.1982, 0.8982, 0.6067], ["O", "1a", 0.208, 0.1126, 0.8945], ["O", "1a", 0.261, 0.5564, 0.625], ["O", "1a", 0.2364, 0.5419, 0.2565], ["O", "1a", 0.268, 0.2542, 0.5482], ["O", "1a", 0.4265, 0.4887, 0.8673], ["O", "1a", 0.4795, 0.857, 0.4443], ["O", "1a", 0.5379, 0.2632, 0.2527], ["O", "1a", 0.5423, 0.6273, 0.2605], ["O", "1a", 0.5989, 0.2089, 0.8923], ["O", "1a", 0.6313, 0.2556, 0.5551], ["O", "1a", 0.8027, 0.808, 0.0395], ["O", "1a", 0.7905, 0.0512, 0.8245], ["O", "1a", 0.8633, 0.4275, 0.4855], ["O", "1a", 0.8789, 0.2361, 0.1385], ["O", "1a", 0.8858, 0.6219, 0.2053]], "relaxed_in": "r²SCAN+U (U = 1.7 eV on Mn)", "starting_structure": "a calculated one from the Materials Project"}, "values": {"refractive_index_at_long_wavelengths": 1.82, "electronic_permittivity": 3.32, "refractive_index_at_589_nm": 1.99, "refractive_index_at_589_nm_by_polarisation": {"at 61° from c": 1.78, "at 22° from b": 1.97, "at 37° from c": 2.2}, "birefringence_at_long_wavelengths": 0.216, "birefringence_at_589_nm": 0.416, "abbe_number": null, "onset_of_direct_absorption_at_1_per_μm_eV": 2.41, "onset_above_band_gap_eV": 0.03, "onset_of_direct_absorption_at_10_per_μm_eV": 2.44, "direct_absorption_at_589_nm_per_μm": 0, "efficiency_of_an_ideal_solar_cell_0.5_μm_thick_by_direct_absorption_percent": 14.0}, "ground_state": {"method": "r²SCAN+U", "program": "dft", "energy_above_hull_meV_per_atom": 70, "magnetic_order": "antiferromagnetic"}, "notes_on_the_results": {"notes": ["Every transition is moved up by 1.47 eV, which makes the least direct gap 2.41 eV, as in HSE06. The band gap in HSE06 is 2.38 eV, and without phonons nothing is absorbed between the two.", "The transition across r²SCAN+U's least direct gap is weak: its Kane energy 2|p|²/m is 0.14 eV, as a mean over polarisations. No transition at that point up to 3.0 eV higher has a mean Kane energy of 1 eV. But absorption is strong just above that gap, so the transition across the least direct gap doesn't describe the edge.", "Some polarisation reaches 1 per μm at 2.41 eV, and at 2.53 eV all of them do, a spread of 0.12 eV. The first polarisation lies at 20° from a and the last at 56° from c, 88° apart.", "Up to 9 eV, the mean ε₂, smoothed by 0.1 eV, has peaks of 1.6 at 2.5 eV, 2.1 at 3.6 eV and 2.2 at 6.8 eV.", "The mean index doesn't rise from 656 nm to 486, where it is 1.93 and 1.91, so it has no Abbe number.", "Sunlight (AM1.5G) offers 7.8 mA/cm² above the band gap of 2.38 eV, of which a film 500 nm thick on a mirror, with no reflection at its front, absorbs 7.4. With only the radiative loss of a perfect absorber with that gap, a film's efficiency would be 14.0%. That is as uncertain as the absorption near the edge.", "The shift exceeds the gap that it corrects, so the strength of the absorption near the edge is uncertain. Where that absorption is strong, the index is uncertain too, even at long wavelengths. In a magnet one shift for all transitions is crude, and those within an ion's own shell, which colour many such crystals, are missing.", "The remaining notes are on the crystal's structure and ground state.", "The crystal's relaxation moved far from the starting structure."]}, "run_times": {"this_property": ["HSE06 single point with band energies (56 atoms, 12 k-points, bands at 8 k-points, spin-polarised): 3.5 min on 32 vCPUs (AMD EPYC).", "r²SCAN+U single point with independent-particle optics (56 atoms, 64 k-points, 391 bands, k·p interpolation between the k-points, spin-polarised): 8.3 min on 16 vCPUs (AMD EPYC).", "r²SCAN+U single point with independent-particle optics (56 atoms, 64 k-points, 1 k-point for the optics, 110 empty bands, spin-polarised): 8.9 min on 16 vCPUs (AMD EPYC).", "Together these used 6.4 vCPU-hours."]}}